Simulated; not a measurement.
{"formula": "ScIr4CuGa2", "space_group": "P4/mmm", "property": "optical response and colour of a metal", "method": {"name": "r²SCAN", "program": "dft", "known_error": "In our tests on 21 metals, its reflectance near 633 nm missed the measured one by 4 percentage points in the median, but by 19 to 28 in copper, TiN and AuAl₂, and in an earlier test by 38 in VN."}, "notes": ["The spectrum is that of independent particles, without local fields or spin–orbit coupling. The free electrons' damping isn't calculated, but taken as 0.1 eV. The transitions between bands are smeared by 0.1 eV, and their lifetimes, which would smooth peaks and dips, are left out.", "A reflectance is a flat surface's at normal incidence, and the colour is that of its mirror reflection in daylight. They and ε are means over polarisations. The film is free-standing and has that mean ε, and the sunlight is AM1.5G. The sphere is far smaller than the wavelength, and a value for a range is a mean over photon energy.", "The lowest plasmon is taken as the first energy at which ε₁ rises through zero with an ε₂ under 2, or under 5 if that zero is sharp. The strongest peak of energy loss can lie far higher. Over 8 eV ε₁ often grazes zero, so the plasmon can be many eV wide, and another zero could have counted. Its energy hasn't been tested against measurement."], "values": {"unscreened_plasma_energy_of_free_electrons_eV": 4.46, "least_unscreened_plasma_energy_over_polarisations_eV": 4.38, "polarisation_of_plasmon_and_onset": "none, as they are those of the mean ε", "lowest_plasmon_eV": 20.04, "interband_onset_eV": null, "reflectance_percent": {"450 nm": 55, "550 nm": 48, "633 nm": 47, "650 nm": 47}, "permittivity_at_633_nm": {"ε1": 12, "ε2": 19}, "interband_ε2": {"0.5 eV": 29, "0.75 eV": 20, "1 eV": 19, "1.25 eV": 15, "1.5 eV": 16, "2 eV": 19, "3 eV": 19, "5 eV": 13}, "colour_CIELAB": {"L*": 75, "a*": 0, "b*": -5, "C*": 5}, "sunlight_absorbed_by_an_opaque_piece_percent": 48, "daylight_through_a_10_nm_film_percent": 21, "width_of_hyperbolic_range_eV": 0.0, "absorption_of_a_small_sphere_in_water_um2_per_um3": {"400 to 700 nm": 9.8, "700 to 1350 nm": 5.9}, "mean_interband_ε2_from_800_to_2500_nm": 19}, "structure": {"cell": {"a": 4.298, "c": 6.115}, "sites": [["Sc", "1a", 0, 0, 0], ["Ir", "4i", 0, 0.5, 0.2628], ["Cu", "1d", 0.5, 0.5, 0.5], ["Ga", "1b", 0, 0, 0.5], ["Ga", "1c", 0.5, 0.5, 0]], "relaxed_in": "r²SCAN", "starting_structure": "a calculated one from the Open Quantum Materials Database"}, "ground_state": {"method": "r²SCAN", "program": "dft", "energy_above_hull_meV_per_atom": 25, "magnetic_order": "none"}, "notes_on_the_results": {"notes": ["The free electrons' plasma energy is 4.46 eV (4.4 across c and 4.6 along c). The mean ε₁ first rises through zero at 1.02 eV, but with an ε₂ of 21 that is too damped to count as a plasmon. The lowest zero that is sharp, or has little loss, is the plasmon at 20.04 eV.", "Up to 8 eV, the mean ε₂ of the transitions between bands has a local peak of 25 at 2.6 eV. It is already over 1 at 0.3 eV, the lowest energy that is looked at, so no onset is given. A clear window, in which it stays under 1 just above the plasmon, is looked for only where the plasmon lies under 5 eV.", "Between 0.5 and 5 eV, a small sphere of it in water absorbs with its most prominent peak at 1.15 eV, where its cross-section for each volume is 7.4 μm² per μm³ and ε is −0.90 + 9.3i for the polarisation that absorbs most. By 5 eV that cross-section has risen further, to 41. The sphere's plasmon needs ε₁ near −3.5 and a small ε₂.", "From 4.31 eV to 4.86 eV, ε₁ is negative for one polarisation and positive for another, and that is the widest of several such stretches. But to count as hyperbolic it has to be larger in size than ε₂ in both, and no such range is 0.05 eV wide. Within that stretch it comes nearest at 4.60 eV, where ε is 0.74 + 13i across c and −0.60 + 12i along c."]}, "run_times": {"this_property": ["r²SCAN single point with independent-particle optics (8 atoms, 490 k-points, 245-point k-mesh for the optics, 124 bands, k·p interpolation between the k-points): 79 s on 4 vCPUs (AMD EPYC)."]}}